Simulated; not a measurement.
{"formula": "Mn4AuGaC2", "space_group": "P-6m2", "property": "Mössbauer parameters", "of": {"nucleus": "197Au"}, "method": {"name": "r²SCAN", "program": "dft", "known_error": "Those of linear gold(I) were 11 to 38% too small, and those of square-planar gold(III) up to 1.9 mm/s off, most of all where the measured one is near zero. These runs use the DFT code's usual PAW data, as the ground state did."}, "notes": ["The hyperfine field rests on the calculated magnetic order, leaves out its orbital and dipolar parts, which can be as large, and isn't given as a value. It has hardly been tested at this nucleus, and may be several times off.", "Spin–orbit coupling is left out, which can move the gradients at and beside Au. In our tests it moved some heavy elements' by next to nothing, and Bi's in Bi₂Se₃ by over half.", "The gradients are those of the magnetic state, whose order, uneven filling of the orbitals or slight distortion can give a site a gradient or an asymmetry that the structure's symmetry forbids.", "The remaining notes are on the crystal's structure and ground state.", "r²SCAN can give a metal moments that are too large, or that the real one lacks, and can choose the wrong order."], "values": {"sites": {"Au": {"isomer_shift_mm_per_s": null, "quadrupole_splitting_mm_per_s": -1.84, "Vzz_1e21_V_per_m2": -17.3, "asymmetry": 0, "Vzz_axis": "along c", "contact_hyperfine_field_T": null}}}, "structure": {"cell": {"a": 2.92, "c": 12.78}, "sites": [["Mn", "2g", 0, 0, 0.3395], ["Mn", "2h", "1/3", "2/3", 0.1736], ["Au", "1a", 0, 0, 0], ["Ga", "1d", "1/3", "2/3", 0.5], ["C", "2i", "2/3", "1/3", 0.2563]], "relaxed_in": "r²SCAN", "starting_structure": "a calculated one from the Open Quantum Materials Database"}, "ground_state": {"method": "r²SCAN", "program": "dft", "energy_above_hull_meV_per_atom": 72, "magnetic_order": "antiferromagnetic"}, "notes_on_the_results": {"notes": ["The parameters are for atoms at rest. Velocities are for the γ ray of 77.3 keV. The splitting has the sign of eQVzz, for the ground level's tabulated quadrupole moment Q of +547 mb (Stone, IAEA, INDC(NDS)-0833, 2021).", "At Au the isomer shift comes out as +2.18 mm/s.", "At Au the calculation gives a contact hyperfine field of zero.", "By Löwdin's projections in the DFT code, Au's d orbitals hold 9.69 electrons, and dxy + dx²−y² − (dxz + dyz)/2 − dz² is +0.04, with z along the axis of Vzz. These counts move charge from anions to cations, so they compare only between sites with like neighbours, and to about 0.03 electron. A positive imbalance makes Vzz more positive, but uneven p orbitals, which aren't counted, often outweigh it.", "The isomer shift is against a source in Pt, from the density at the nucleus by a straight line that is fitted to the measured shifts of 12 sites. It misses those by nearly a fifth of their range, so the shift isn't given as a value."]}, "run_times": {"this_property": ["r²SCAN single point with electric field gradients (8 atoms, 5,488 k-points, spin-polarised): 2.2 min on 16 vCPUs (Intel Xeon).", "r²SCAN single point with electric field gradients on a coarser k-mesh as a check (8 atoms, 2,420 k-points, spin-polarised): 4.9 min on 4 vCPUs (Intel Xeon).", "r²SCAN single point (8 atoms, 1,156 k-points, spin-polarised): 38 s on 16 vCPUs (AMD EPYC).", "Together these used 64 vCPU-minutes."]}}